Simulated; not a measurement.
{"material": "amorphous Si₆₀B₄₀ at 2.215 g/cm³", "nominal_atomic_percent": {"B": 40.0, "Si": 60.0}, "how_its_cells_were_made": "Learned potentials (NEPs) cooled 6 melts of about 100 atoms (starting temperature 2300 to 2600 K) at 4.9 to 5.7 K/ps, at the stated density. Of several coolings of each, the amorphous one of lowest energy was annealed by the learned potential PET-MAD. The amorphous ones were 6 from NEP89. VASP, in r²SCAN+rVV10 without spin, then relaxed each glass's atoms at 0 K. Springs hindered gas molecules from forming while it was hot. The density is an input. So fast a quench leaves far more dangling bonds than a real film has, and the composition may really crystallise or unmix.", "cell": "Number 5 of 6. One cell's values scatter about the glass's.", "atoms_in_the_cell": {"B": 40, "Si": 60}, "structure": {"method": "A learned potential's quench, last relaxed in r²SCAN+rVV10 by our DFT code.", "cubic_cell_side_angstrom": 11.665, "positions_angstrom": {"B": [[1.76, 9.4, 4.95], [0.37, 10.12, 4.05], [1.94, 7.67, 4.42], [8.82, 10.89, 5.62], [6.84, 9.25, 7.12], [8.66, 7.57, 4.25], [5.62, 10.6, 7.04], [11.5, 9.93, 8.48], [7.11, 10.75, 8.04], [4.03, 10.31, 7.46], [7.8, 0.64, 5.66], [0.82, 11.34, 7.47], [0.81, 10.22, 2.31], [9.91, 1.53, 3.91], [8.68, 0.26, 4.12], [10.9, 0.23, 11.15], [11.13, 0.63, 6.59], [0.63, 7.4, 3.1], [11.4, 8.93, 2.94], [5.9, 9.56, 5.67], [2.45, 9.47, 2.13], [8.33, 7.21, 2.56], [3.0, 8.94, 3.74], [10.49, 6.61, 0.4], [9.78, 2.73, 5.21], [6.66, 0.47, 6.96], [2.06, 10.5, 3.55], [8.34, 1.91, 4.67], [9.01, 5.87, 3.41], [9.77, 0.94, 7.73], [10.53, 2.29, 6.72], [9.25, 6.24, 5.28], [11.0, 11.47, 8.07], [0.31, 8.38, 4.58], [11.23, 1.72, 5.18], [8.38, 0.03, 7.22], [1.0, 8.55, 1.71], [9.25, 7.52, 1.18], [8.48, 9.94, 7.1], [2.36, 7.72, 2.61]], "Si": [[10.83, 7.43, 5.99], [10.11, 4.62, 4.53], [3.94, 2.33, 1.61], [5.57, 10.94, 2.62], [1.17, 8.53, 9.19], [4.13, 5.0, 9.16], [1.35, 2.46, 4.47], [11.05, 5.9, 2.4], [2.79, 0.56, 4.46], [10.15, 5.56, 10.37], [9.51, 1.58, 0.16], [0.4, 3.26, 7.6], [0.6, 3.77, 2.51], [7.54, 0.3, 0.35], [6.68, 7.34, 7.85], [10.01, 8.8, 7.67], [8.87, 7.31, 9.16], [0.28, 8.09, 11.48], [5.33, 7.21, 0.27], [3.51, 8.99, 8.92], [6.33, 7.58, 2.46], [5.9, 2.08, 0.31], [6.0, 2.18, 7.87], [6.15, 5.42, 10.32], [2.61, 0.71, 0.56], [5.33, 5.58, 3.33], [9.39, 8.95, 2.66], [2.4, 10.78, 6.38], [7.48, 4.06, 8.5], [10.57, 1.46, 9.56], [7.21, 4.0, 0.29], [7.84, 9.06, 5.33], [6.46, 10.94, 10.02], [0.83, 6.72, 7.66], [9.37, 8.5, 11.14], [4.2, 6.96, 7.86], [10.66, 11.37, 4.8], [7.73, 5.61, 6.6], [8.96, 3.54, 10.33], [2.58, 4.23, 1.15], [2.52, 6.4, 6.04], [5.86, 4.63, 5.48], [3.85, 10.4, 0.97], [0.36, 0.22, 1.2], [4.39, 3.71, 7.13], [7.96, 10.9, 2.47], [2.21, 3.95, 6.14], [5.01, 9.1, 3.98], [1.15, 1.32, 8.7], [10.78, 2.0, 2.13], [7.44, 4.62, 2.58], [6.66, 2.86, 4.13], [4.88, 9.31, 10.83], [3.6, 6.28, 1.77], [5.17, 1.33, 9.86], [4.85, 1.37, 3.54], [2.85, 1.73, 10.18], [10.88, 10.13, 10.39], [0.43, 4.95, 9.17], [2.33, 4.11, 10.42]]}}, "density": {"method": "It's an input.", "g_per_cm3": 2.21}, "pressure": {"method": "The static pressure at that density, in r²SCAN+rVV10 by our DFT code.", "known_error": "It was within 1.5 GPa of VASP's in 19 films. It depends on the quench, and isn't a prediction of a deposited film's stress.", "gpa": -4.1}, "thermal_conductivity": {"method": "Calculated by the harmonic theory of Allen and Feldman, in r²SCAN+rVV10 without spin, by our plane-wave PAW DFT code. That relaxed the cell's atoms again at its volume, to 0.003 eV/Å, and found its force constants by perturbation theory, at 500 eV and the k-point (¼, ¼, ¼). They were interpolated to 4×4×4 wavevectors. The long-ranged forces of the Born charges are left out in this cell, where the filled and empty levels at that k-point, which may be a defect's, lie within 0.5 eV, and the levels there are smeared by 0.05 eV. A mode's diffusivity sums its couplings to the others by the heat flux, and we gave that sum's delta function a Gaussian's standard deviation of 1.3 meV, which is four spacings of the lower half of the modes. The modes have Bose–Einstein statistics, and the structure is frozen at every temperature. Anharmonicity, the long free paths of sound waves, any electrons' heat and a film's interfaces are left out.", "known_error": "It failed its check, and can read far too low. For 17 films of silicon nitride, silicon and carbon at room temperature, it gave a median 0.7 of the measured value, and 0.4 to 1.0 for eight in ten. It told them apart no better than one constant does. Hydrogenated silicon came out at a third of the measured value, and a bulk diamond-like carbon at under a tenth. Three carbon films read 0.8 to 1.5 at room temperature, and 0.4 to 0.9 at 100 K.", "cautions": ["Some of these results are doubtful; see the notes after them."], "at_300_k_w_per_m_k": 0.733, "along_x_y_and_z_at_300_k_w_per_m_k": [0.736, 0.705, 0.759], "by_temperature_w_per_m_k": {"100 K": 0.409, "150 K": 0.558, "200 K": 0.646, "250 K": 0.699, "300 K": 0.733, "400 K": 0.772, "500 K": 0.792, "600 K": 0.803}, "notes_on_the_results": {"cautions": ["In this cell, halving or doubling the Gaussian changes the value at 100 K by 16%."]}}, "run_times": ["r²SCAN+rVV10 relaxation, perturbation theory and Allen–Feldman sums in our DFT code (100 atoms): 538 s on 16 vCPUs (AMD EPYC)."]}